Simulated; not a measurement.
{"formula": "C8H8N2O4S2", "space_group": "P-1", "property": "relaxed structure and formation energy", "method": {"name": "r²SCAN+rVV10", "program": "dft", "known_error": "On molecular and organic crystals with hydrogen in our tests, none with a Hubbard U, it put 14 formation energies 0.1 eV per atom below their measured enthalpies, and made volumes 5% too small, on average. Its competing phases and elements may have used any of our builds. Put on one zero, their energies agreed within 0.13 meV per atom in nine of ten, but about one magnetic run in fifty ended in another state."}, "notes": ["DFT took every step of the relaxation. No distortion of lower symmetry was looked for, except any that an order of spins or orbitals brings, so the crystal may be unstable against one.", "The hull is built from a list of measured and predicted phases of these elements, in the same method. Most of those were relaxed by a learned potential and then loosely by DFT, which in a few left the potential's cell as it was.", "The formation energy leaves out zero-point energy, which matters with so much hydrogen, and in our tests those of compounds rich in N–H bonds lay 0.06 to 0.19 eV per atom below their measured enthalpies.", "The cohesive energy is relative to free atoms, and not to free molecules.", "An organic compound can lie far above the hull and still keep, since its bonds change only over high barriers.", "The groups are judged by their atoms' distances, and leave out bonds to metals.", "A label such as C1 counts that element's sites, in the structure's order.", "The formation energy is relative to graphite, H₂ molecules, O₂ molecules, N₂ molecules and orthorhombic S₈.", "Our list of phases has no other structure of this formula, so none was compared.", "In a crystal of molecules, the gap in r²SCAN+rVV10 was typically 35 to 45% narrower than by G₀W₀ in our tests."], "caution": "Some of these results are doubtful; see the notes after them.", "structure": {"cell": {"a": 7.303, "b": 7.762, "c": 9.943, "alpha": 85.15, "beta": 87.43, "gamma": 64.44}, "sites": [["C", "2i", 0.0667, 0.1431, 0.0721], ["C", "2i", 0.0945, 0.7187, 0.5325], ["C", "2i", 0.1705, 0.5486, 0.6146], ["C", "2i", 0.1484, 0.7214, 0.3966], ["C", "2i", 0.2315, 0.1221, 0.9802], ["C", "2i", 0.2991, 0.3757, 0.5626], ["C", "2i", 0.2778, 0.5489, 0.3459], ["C", "2i", 0.3498, 0.3783, 0.4266], ["H", "2i", -0.0085, 0.8499, 0.5753], ["H", "2i", 0.1274, 0.5509, 0.7204], ["H", "2i", 0.0911, 0.8533, 0.3324], ["H", "2i", 0.1784, 0.1404, 0.8768], ["H", "2i", 0.2844, 0.2307, 0.9956], ["H", "2i", 0.3574, 0.2431, 0.6255], ["H", "2i", 0.353, -0.0214, -0.0017], ["H", "2i", 0.3295, 0.735, 0.8208], ["O", "2i", 0.1752, 0.5299, 0.1041], ["O", "2i", 0.346, 0.0943, 0.3055], ["O", "2i", 0.3215, 0.9501, 0.6124], ["O", "2i", 0.45, 0.6332, 0.1231], ["N", "2i", 0.065, 0.8424, 0.8545], ["N", "2i", 0.5183, 0.2915, 0.1938], ["S", "2i", 0.3474, 0.5196, 0.1743], ["S", "2i", 0.4824, 0.175, 0.3342]], "relaxed_in": "r²SCAN+rVV10", "before_relaxation": {"source": "a measured one from the Crystallography Open Database", "space_group": "P-1", "cell": {"a": 7.372, "b": 7.688, "c": 10.76, "alpha": 83.56, "beta": 81.6, "gamma": 67.46}, "sites": [["C", "2i", 0.0419, 0.1748, 0.0715], ["C", "2i", 0.1448, 0.7212, 0.5324], ["C", "2i", 0.1835, 0.5517, 0.6034], ["C", "2i", 0.1924, 0.7268, 0.4036], ["C", "2i", 0.2253, 0.1447, 0.9907], ["C", "2i", 0.2751, 0.3806, 0.5471], ["C", "2i", 0.2838, 0.5556, 0.3475], ["C", "2i", 0.3254, 0.386, 0.4182], ["H", "2i", 0.0841, 0.8362, 0.5734], ["H", "2i", 0.147, 0.5524, 0.6918], ["H", "2i", 0.1638, 0.8434, 0.3551], ["H", "2i", 0.2034, 0.1437, 0.9031], ["H", "2i", 0.271, 0.2467, 0.9984], ["H", "2i", 0.3022, 0.264, 0.5955], ["H", "2i", 0.3253, 0.0235, 0.0158], ["H", "2i", 0.391, 0.72, 0.817], ["O", "2i", 0.1643, 0.551, 0.1348], ["O", "2i", 0.2874, 0.1176, 0.3102], ["O", "2i", 0.3819, 0.9394, 0.6352], ["O", "2i", 0.4588, 0.632, 0.1262], ["N", "2i", 0.1012, 0.8039, 0.8661], ["N", "2i", 0.4847, 0.3021, 0.1932], ["S", "2i", 0.341, 0.5296, 0.1844], ["S", "2i", 0.4341, 0.1883, 0.3263]]}}, "values": {"formation_energy_eV_per_atom": -0.252, "energy_above_hull_meV_per_atom": 323, "cohesive_energy_eV_per_atom": 4.73, "band_gap_eV": 4.42, "gap_is_direct": true, "least_direct_gap_eV": 4.42, "density_g_per_cm3": 1.71, "volume_Å3_per_atom": 10.55, "magnetic_order": "none", "covalent_groups_of_non_metals_per_formula_unit": {"C2H3N": 1, "C6H5NO4S2": 1}, "dimensions_of_bonding": 0, "is_polar": false, "nearest_neighbours_Å": {"H–N": 1.05, "C–H": 1.08, "C–N": 1.15, "C–C": 1.39, "O–S": 1.43}, "neighbours": {"C1": "1 N at 1.15 Å and 1 C at 1.44 Å (N–C–C 179°)", "C2, C3, C4 and C6": "1 H at 1.08 Å and 2 C at 1.39 Å (C–C–C 118 to 121°)", "C5": "3 H at 1.09 Å and 1 C at 1.44 Å", "C7 and C8": "2 C at 1.39 Å (121 to 122° apart) and 1 S at 1.76 to 1.77 Å", "H1, H2, H3, H4, H5, H6 and H7": "1 C at 1.08 to 1.09 Å", "H8": "1 N at 1.05 Å, facing 1 N at 1.77 Å (N–H···N 164°)", "O1, O2, O3 and O4": "1 S at 1.43 Å", "N1": "1 C at 1.15 Å", "N2": "1 H at 1.05 Å and 2 S at 1.67 Å (S–N–S 113°)", "S1 and S2": "2 O at 1.43 Å (119 to 120° apart), 1 N at 1.67 Å and 1 C at 1.76 to 1.77 Å"}, "lowest_mixture_of_other_formulas": [{"formula": "(NH4)2SO4", "space_group": "Pna2_1", "share_of_atoms": 0.625, "formation_energy_eV_per_atom": -0.92, "structure_is_from": "the Materials Project"}, {"formula": "C", "share_of_atoms": 0.333}, {"formula": "S", "share_of_atoms": 0.042}], "energy_above_that_mixture_meV_per_atom": 323}, "measured": ["Measured at 143 K: a = 7.372 Å, b = 7.688 Å, c = 10.760 Å, α = 83.56°, β = 81.60° and γ = 67.46° (Jones et al., Acta Crystallographica C, 1997; COD 2006817). The relaxed volume is 8.9% smaller. In the measured cell, the relaxed fractional coordinates put the farthest atom 0.65 Å from its measured place. One C atom's nearest N in the measured crystal lies at 1.13 Å, and in the relaxed one those two lie 1.15 Å apart. Either the calculation or the measurement may be at fault, since published coordinates are often much less sure than the cell.", "Measured: volume 11.59 Å³/atom (143 K, diffraction)."], "notes_on_the_results": {"notes": ["The crystal's relaxation moved far from the starting structure.", "Its volume ends 9% smaller and its cell's c ends 8% shorter than in the measured structure from which it began. The calculation leaves out thermal and zero-point expansion.", "Through its 2 O and 1 N, each S shares a corner with 1 S (S–N–S 113°). That count leaves out C.", "The strongest bonds, judged by their lengths, form separate C₆H₅O₄NS₂ and C₂H₃N groups, and the shortest contact between those is H–N at 1.77 Å. Between atoms other than H it is N–N at 2.79 Å.", "Started from a learned potential's guess instead, DFT ends with 48 of the 48 atoms over 0.15 Å from the places that are given, by up to 1.49 Å for O, in a cell that is strained by up to 18%. That is 40 meV higher for all 48 atoms together.", "No moments survive from a start with parallel spins.", "The band gap is direct, at the zone-boundary point k = (0, 0.5, 0). The conduction bands are as low at the zone-boundary point k = (0, 0.5, 0.5), to within 0.01 eV. Here k is in the reciprocal axes of the conventional cell."]}, "run_times": {"relaxation_and_ground_state": ["The learned potential PET-MAD, first guess at the structure, which DFT may not use (48 atoms): 33 s on 4 vCPUs (AMD EPYC).", "r²SCAN+rVV10 single point, 2 runs (48 atoms, 18 k-points, spin-polarised): 14 to 19 s each on 16 vCPUs (Intel Xeon).", "r²SCAN+rVV10 relaxation, 7 runs (48 atoms): from 11 s (18 k-points, 2 steps) to 42 s (18 k-points, 18 steps) on 16 vCPUs, summing to 2.3 min.", "r²SCAN+rVV10 single point with band energies, 2 runs (48 atoms, 24 k-points): 9 s (bands at 59 k-points) and 13 s (bands at 106 k-points) on 16 vCPUs (AMD EPYC).", "Together these used 53 vCPU-minutes."]}}